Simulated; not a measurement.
{"step": "Al(CH3)3Cl* + WCl5* → Al(CH3)2Cl* + W(CH3)Cl5*", "face": "W(110)", "about": "Part of a network of reactions for the thermal atomic layer deposition of W on itself. The slab was cut from the crystal at rev-vdW-DF2's lattice (a = 3.172 Å), and is 6.7 Å thick, with its lowest 50% of atoms held. In rev-vdW-DF2's tests of this slab with Cl, CO and an adatom, a finer k-mesh than the energies' moved an energy of adsorption by up to 0.04 eV (2.1%), a wider cell (where the site was the same) by 0.010 eV (0.5%), and more held layers by 0.02 eV (0.8%), where the percentages are of those energies' mean size.", "method": "Plane-wave PAW DFT in our DFT code. rev-vdW-DF2 made the structures and vibrations, from starts that learned potentials proposed, and r²SCAN+rVV10, optB88-vdW and RPBE are single points on those structures. optB88-vdW is close kin to rev-vdW-DF2, so their agreement shows little, and RPBE has no dispersion, so it binds large fragments too weakly. A star marks what is adsorbed. Each fragment is alone in its cell on a clean face, where a film that grows is crowded and rough. Energies are electronic, with no zero-point energy unless they say so. The slab is W100, with its lowest 50 atoms held, in a cell of 1.78 nm² by 25 Å, with a dipole correction. Its k-mesh is 2×2 shifted for structures and 3×3 shifted for energies, which are extrapolated from a Gaussian smearing of 0.2 eV. Each energy had a search for lower electronic states. rev-vdW-DF2's also tested for a magnet, and the other methods have spin only where it found one. Wavenumbers are with the slab held still, so by the reduced mass the stretch of a bond to one of its atoms is too low, by up to about half where that atom is much the lighter. Reactants and products are each at their lowest found, and apart, from runs that aren't among those timed here. For a metal complex that any cycle doses, a whole silane, H2, O2, O3 and N2O, that is only among the forms in which it lands from the gas. Atoms count as bonded within 1.22 times the sum of their covalent radii plus 0.1 Å, and hollows of different stacking aren't told apart.", "search": "The learned potential PET-MAD began 36 scans and 80 guesses with the bonds half made, and refined the lowest. Another learned potential climbed from 32 copies of the lowest tops. DFT tried 1 of the lowest paths, and a lower one may exist. Moves between sites and conformers are taken to be faster than the step. One calculator jumped between all these structures, which is the likely cause of any warning on its trajectory's energy.", "known_errors": ["Against 15 barriers of small molecules on Ru, Rh, Ir and NiAl, derived from measurements (three are those of functionals that match molecular beams, one of them RPBE), the mean absolute error was 0.41 eV (46% of the mean size) in rev-vdW-DF2, 0.50 (55%) in r²SCAN+rVV10, 0.35 (39%) in optB88-vdW and 0.16 (18%) in RPBE. On average rev-vdW-DF2 put the 7 from the gas 0.56 eV (77%) too low, the 5 splittings on the surface 0.29 eV (31%) too low and the 3 recombinations 0.28 eV (22%) too high. In rev-vdW-DF2, 29 differences between them of over 0.2 eV (0.87 on average) were 58% off, and 86% had the right sign. So rev-vdW-DF2 missed our pass mark (0.2 eV and 25%, with differences under 50% off and 85% right in sign). RPBE met it. Trends between faces are barely tested. No measured case had a halogen, a precursor or a large ligand, or was on Mo or a silicide.", "In all 26 whole reactions that were checked against tabulated enthalpies (of metal halides, carbonyls and RuO₄), all four methods put the way from the gaseous precursor to the film too far uphill, by a mean 1.6 to 1.9 eV a molecule (47% to 57% of the mean size). Their spread doesn't show this error, and how it's shared among the steps is unknown.", "A random 162 steps were searched again on PET-MAD alone, about three times as hard and from another seed. In rev-vdW-DF2 its top was over 0.1 eV lower (about 14% of a typical barrier) in 24, and that much higher in 11. Only 10 of the lower ones were converged saddles that lead to the products, and those were at most 0.5 eV lower.", "As a test of the program alone, VASP made r²SCAN+rVV10 single points on the same structures for 1099 steps of smaller fragments without spin. Its barriers differed from our DFT code's by a mean 0.004 eV (0.6% of their mean size), and by at most 0.03."], "outcome": "On the lowest proposed path DFT couldn't converge this step's saddle, so the barrier is only an estimate, which may be too high or too low. The top is no stationary point: DFT relaxed it with its reacting coordinates held where PET-MAD's path was highest, and with springs on any other bond within the adsorbate that was about to part. Its distances from the slab were held too, as a first relaxation slid away from that point or was otherwise unsound. ", "reaction_energy_eV": {"rev-vdW-DF2": 3.05, "r²SCAN+rVV10": 3.24, "optB88-vdW": 2.83, "RPBE": 2.64, "range": "0.60 eV, 20% of their mean size (0.41 eV without RPBE)", "signs": "agree"}, "in_rev-vdW-DF2": {"apart": {"Al(CH3)3Cl*": "Al to 3 W; C to 2 W; H to 1 W; C to 1 W; Cl to 3 W", "WCl5*": "W to 4 W; Cl to 1 W (×2); Cl to 2 W (×2)", "Al(CH3)2Cl*": "Al to 3 W; C to 1 W; Cl to 1 W", "W(CH3)Cl5*": "W to 1 W; C to 1 W; H to 1 W; Cl to 2 W (×2); Cl to 1 W"}, "at_the_top": {"bonds_to_the_slab_Å": {"H3–W(s)": [2.09], "Cl14–W(s)": [2.51, 2.65, 2.83], "W15–W(s)": [2.64, 2.65, 2.77], "Cl16–W(s)": [2.5, 2.77], "Cl17–W(s)": [2.57, 2.59], "Cl18–W(s)": [2.5, 2.78], "Cl20–W(s)": [2.56, 2.58]}, "own_bonds_Å": {"Al1–C2": 2.03, "Al1–C6": 1.96, "Al1–C10": 1.98, "Al1–Cl14": 2.71, "W15–Cl16": 2.54, "W15–Cl17": 2.58, "W15–Cl18": 2.48, "W15–Cl19": 2.38, "W15–Cl20": 2.52}, "bader_charge_e": -2.35, "bader_charges_e": {"Al1": 2.25, "C2": -0.71, "C6": -0.71, "C10": -0.7, "Cl14": -0.67, "W15": 1.07, "Cl16": -0.55, "Cl17": -0.55, "Cl18": -0.55, "Cl19": -0.58, "Cl20": -0.56}, "work_function_eV": {"clean": 5.04, "with_it": 5.09}, "d_band_centre_of_the_bonded_atoms_when_clean_eV": 0.01, "largest_move_of_a_slab_atom_Å": 0.13, "wavenumbers_cm-1": "48i 28i 33 40 54 57 76 78 89 105 108 116 120 132 138 148 149 154 158 161 172 174 198 201 222 234 236 238 243 246 248 277 319 489 516 537 577 599 631 657 685 703 1145 1183 1204 1296 1339 1386 1398 1403 1408 2605 2705 2886 2918 2924 2985 2992 3010 3011"}}, "notes": ["Whatever has over nine atoms other than H is in a wider cell than the rest. Each energy is taken against its own cell's clean slab.", "In rev-vdW-DF2, r²SCAN+rVV10, optB88-vdW, RPBE the top lies below the reactants or the products, so the barrier is only the rise to the higher of those."], "notes_on_the_results": {"doubts": ["Al(CH3)3Cl* is 1.35 eV higher in rev-vdW-DF2 in the lowest pose found with no bond past the usual limit."]}, "run_times": ["a search for a fragment's poses with the learned potential PET-MAD (114 atoms): 930 s on 16 vCPUs (Intel Xeon).", "a search for a step's saddles with the learned potential PET-MAD (120 atoms): 3,752 s on 16 vCPUs (Intel Xeon).", "rev-vdW-DF2 search for a saddle and its ends in our DFT code, with the learned potential PET-MAD choosing the steps (120 atoms): 8,958 s on 16 vCPUs (Intel Xeon).", "rev-vdW-DF2 relaxation of a slab in our DFT code (100 atoms): 89 s on 16 vCPUs (AMD EPYC).", "rev-vdW-DF2 single point on a slab in our DFT code, with a search for lower electronic states, 3 runs (100 to 120 atoms): 66 to 1,211 s each on 16 vCPUs (AMD EPYC, Intel Xeon).", "r²SCAN+rVV10 single point on a slab in our DFT code, with a search for lower electronic states, 2 runs (100 to 120 atoms): 385 to 670 s each on 16 vCPUs (AMD EPYC).", "optB88-vdW single point on a slab in our DFT code, with a search for lower electronic states, 2 runs (100 to 120 atoms): 130 to 189 s each on 16 vCPUs (AMD EPYC).", "RPBE single point on a slab in our DFT code, with a search for lower electronic states, 2 runs (100 to 120 atoms): 159 to 227 s each on 16 vCPUs (Intel Xeon).", "searches for saddles and their ends with a learned potential, and not DFT (120 atoms): 32 s on one shared H100.", "rev-vdW-DF2 relaxation of a held top in our DFT code, with the learned potential PET-MAD choosing the steps (120 atoms): 226 s on 16 vCPUs (AMD EPYC).", "rev-vdW-DF2 force constants of an adsorbate by finite differences in our DFT code, 4 runs (120 atoms): 1,665 to 3,309 s each on 16 vCPUs (Intel Xeon)."]}